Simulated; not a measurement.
{"formula": "ZnCO3", "space_group": "R-3c", "property": "relaxed structure and ground state", "method": {"name": "RPBE", "program": "dft", "in_general": "The crystal is relaxed with density functional theory in a plane-wave PAW code, using RPBE, a GGA functional, with spin. DFT starts from a learned potential's guess (PET-MAD or PET-OMat) where that lies near the starting structure, and from the starting structure too where the guess goes far. A few collinear magnetic orders are tried wherever a moment survives, and the relaxation keeps the starting symmetry unless such an order lowers it. All this is at 0 K, for perfectly ordered crystals, without zero-point energy, spin–orbit coupling, a Hubbard U or long-range dispersion forces."}, "values": {"volume_Å3_per_atom": 10.22, "density_g_per_cm3": 4.07, "formation_energy_eV_per_atom": -1.267, "band_gap_eV": 3.51, "least_direct_gap_eV": 4.42, "magnetic_order": "none"}, "structure": {"cell": {"a": 4.76, "c": 15.631}, "sites": [["Zn", "6b", 0, 0, 0], ["C", "6a", 0, 0, 0.25], ["O", "18e", 0.2731, 0, 0.25]], "relaxed_in": "RPBE", "starting_structure": "a measured one from the Crystallography Open Database", "before_relaxation": {"space_group": "R-3c", "cell": {"a": 4.653, "c": 15.025}, "sites": [["Zn", "6b", 0, 0, 0], ["C", "6a", 0, 0, 0.25], ["O", "18e", 0.2764, 0, 0.25]]}}, "measured": ["Measured at an unlisted temperature: a = 4.653 Å and c = 15.025 Å (American Mineralogist 46, 1283, 1961; COD 9000099). The relaxed volume is 8.9% larger. In the measured cell, the relaxed fractional coordinates put every atom within 0.02 Å of its measured place."], "notes_on_the_results": {"notes": ["Relaxed ZnCO₃: space group R-3c, 10 atoms in the primitive cell, 10.22 Å³ per atom, 4.07 g/cm³", "Neighbours: Zn has 6 O at 2.18 Å [ZnO₆ octahedron]. C has 3 O at 1.30 Å. O has 1 C at 1.30 Å and 2 Zn at 2.18 Å. The shortest Zn–Zn distance is 3.79 Å.", "Formation energy: −1.267 eV per atom, from hcp Zn (space group P6_3/mmc), graphite (space group P6_3/mmc) and O₂ molecules.", "Magnetism: no moments survive from a start with parallel spins.", "Band gap (RPBE): 3.51 eV, indirect, from the zone-boundary point k = (0, 0.5, 1) to a point near k = (0, 0, 0.61). The least direct gap is 4.42 eV, at Γ. Here k is in the reciprocal axes of the conventional cell."]}, "run_times": {"this_calculation": ["RPBE single point, 2 runs (10 atoms): 3 s (100 k-points, spin-polarised) and 3 s (432 k-points) on 4 vCPUs (AMD EPYC).", "RPBE relaxation (10 atoms, 100 k-points, 9 steps): 10 s on 4 vCPUs (AMD EPYC).", "RPBE single point with band energies, 3 runs (10 atoms, 108 k-points): from 2 s (bands at 27 k-points) to 3 s (bands at 90 k-points) on 4 vCPUs (AMD EPYC), summing to 7 s.", "Together these used 92 vCPU-seconds."]}}